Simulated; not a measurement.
{"formula": "Fe7C3", "space_group": "Pnma", "property": "Bader charges", "method": {"name": "r²SCAN, with Bader's analysis of the density", "program": "our DFT code", "known_error": "In our tests on over 100 crystals, our DFT code's and VASP's mean charges of an element differed by 0.01 e in the median, and by about 0.3 e at most, in perchlorates, where our DFT code's match a calculation with all the electrons."}, "notes": ["Sites are numbered by element in the order of the structure's list, and are given only where an element's atoms differ by 0.05 e or more.", "A Bader charge is not an oxidation state: in a salt it's usually smaller, and in an alloy it also counts how the atoms share the space.", "Our own script averages the atoms' charges, and gives any maximum of the density on a bond between two like atoms of a non-metal or metalloid to those atoms.", "Electrons between the atoms, as in an electride, count as an atom's unless the density has a maximum there.", "The remaining notes are on the crystal's structure and ground state.", "r²SCAN puts the magnetic metals Cr, Fe and Co too low in energy beside many of their compounds, so one that has been made can seem unstable, most of all where that element is among its competing phases.", "r²SCAN can give a metal moments that are too large, or that the real one lacks, and can choose the wrong order."], "values": {"mean_charges_e": {"Fe": 0.54, "C": -1.27}, "charges_of_unlike_sites_e": {"Fe1": 0.56, "Fe2": 0.55, "Fe3": 0.51, "Fe4": 0.57, "Fe5": 0.53}, "mean_basin_volumes_Å3": {"Fe": 9.3, "C": 8.7}}, "structure": {"cell": {"a": 4.502, "b": 6.856, "c": 11.815}, "sites": [["Fe", "4c", 0.0767, 0.25, 0.1271], ["Fe", "4c", 0.2521, 0.25, 0.9164], ["Fe", "4c", 0.2543, 0.25, 0.7042], ["Fe", "8d", 0.0727, 0.066, 0.3109], ["Fe", "8d", 0.25, 0.5657, 0.0208], ["C", "4c", 0.472, 0.25, 0.0633], ["C", "8d", 0.0305, 0.0274, 0.8447]], "relaxed_in": "r²SCAN", "starting_structure": "a calculated one from the Materials Project"}, "ground_state": {"method": "r²SCAN", "program": "our DFT code", "energy_above_hull_meV_per_atom": 189, "magnetic_order": "ferromagnetic"}, "run_times": {"this_property": ["Our DFT code, r²SCAN single point with Bader charges (40 atoms, 240 k-points, spin-polarised): 3.9 min on 16 vCPUs (Intel Xeon)."]}}